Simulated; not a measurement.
{"material": "amorphous SiO₂/largely crystalline HfO₂ with an oxide layer of 75% Mo and 25% Gd", "family": "dipole layers between amorphous silica and largely crystalline hafnia", "design": {"dopant": "Mo", "codopant": "Gd", "share": 25}, "added_cations_1e14_per_cm2": {"Gd": 1.81, "Mo": 5.44}, "method": "Learned potentials made this structure. NEP89 quenched the two films, and PET-MAD relaxed them, and then, with every mass set to 25 u, melted the middle of the stack at 5000 K, held it at 3200 K for 4.5 ps, cooled it to 1400 K in 9 ps and then to 100 K, and relaxed it. r²SCAN in VASP at 420 eV (PAW, Γ point, dipole correction) then relaxed it for up to 12 steps, towards 0.12 eV/Å. Atoms tagged 0 stayed where the potentials put them, and those tagged 2 moved as one body. A threshold shift is the vacuum step of a blank, which is the same stack with a layer of HfO₂, less this stack's. The learned potential is poor for open 4f shells, so it melted Y in place of Gd, and only the DFT relaxation tells the two apart. There Gd is trivalent, with its 4f electrons held in the core, so their levels are left out of the gap. Our DFT code has no PAW file of Eu, Gd or Yb with 4f in the core, so VASP calculated these cells. The undoped ones are our DFT code's.", "check_against_measurements": "This method missed its check: for six elements, differences between mean shifts were 0.32 V off, where 0.25 was allowed and predicting no change gives 0.44. That supports a large change's direction, and not its size. The other quantities are unchecked. Measured with Gd alone, in other stacks: about −0.35 V from a cap of unknown dose, though +0.11 V without the gate's silicon overlayer (Caraveo-Frescas et al., Applied Physics Letters, 2012). No measured shift was compared for Mo.", "limits": "There is no silicon channel, gate metal or fixed charge, and the layer was put at the interface by hand. The potentials have no explicit long-range electrostatics. PET-MAD's energies favour large dipoles more than r²SCAN's do, so it probably exaggerates differences between layers. The slab's free faces can set its gap. The melt's height is fixed by an assumed volume for each oxide, which the added thickness mostly repeats.", "note": "This is one small glass. Its step scatters from glass to glass by 0.6 to 1.2 V, depending on the layer, so only the mean of many is a prediction. A state's shares are of its weight inside VASP's PAW spheres, and another division would give other shares.", "zero_of_the_shifts": "The blank only adds HfO₂ to HfO₂, which should shift nothing, yet its vacuum step lies 0.26 ± 0.05 V from that of the stack with no layer, for an unknown cause. So the zero of these shifts is unsure by about that much, and those from the blank were mostly more negative than the measured ones.", "threshold_shift_of_all_cells_V": {"mean": -0.372, "standard_error": 0.076, "cells": 127, "mean_from_the_stack_with_no_layer": -0.111}, "r2SCAN": {"vacuum_step_hafnia_less_silica_eV": -0.697, "slab_gap_eV": 1.624, "highest_filled_state_shares": {"O": 0.93, "Si": 0.0, "Hf": 0.07, "Gd": 0.0, "Mo": 0.0}, "lowest_empty_state_shares": {"O": 0.23, "Si": 0.01, "Hf": 0.02, "Gd": 0.01, "Mo": 0.74}, "threshold_shift_V": -1.23, "largest_force_left_eV_per_angstrom": 0.217, "dopants": {"Gd": {"effective_coordination_number": 4.92, "oxygen_bond_angstrom": 2.267, "share_of_its_oxygens_on_Si": 0.0, "share_of_its_oxygens_on_Hf": 0.6}, "Mo": {"effective_coordination_number": 4.62, "oxygen_bond_angstrom": 1.826, "share_of_its_oxygens_on_Si": 0.11, "share_of_its_oxygens_on_Hf": 0.57}}, "Si_O_Si_bridges": 46, "oxygens_on_one_Si": 4, "O_O_bonds": 0}, "structure_from_the_learned_potentials": {"cell_angstrom": [10.5, 10.5, 30.0], "elements": "O O O O Si O O Si Si Si O O Si O O O O Si Si O O O O O Si Si O Si O O O O O Si Si Si O Si Si Si Si O O O O O O Si O O O O O O O O O O Si Si Si O O Si O O Si O O O Si O O O O O Hf O O Hf O O O O Hf O O O O O O O Hf O Hf O Hf O O Hf O O Hf Hf Hf Hf O Hf Hf O O Hf O O Hf O O O O O O Hf Hf O Hf O O O O O Hf Hf Hf O O Hf O Hf O O Hf O O O O O O Gd O Mo O O O O O Mo O O O O Mo Gd O O O Mo O O Mo Mo O O O", "tags": "10110100000110001001000101100101011111111000110110010101111011101001000121111222212212211111221112221112111221121212212121112112121222221221122211111111111111111111111111111", "positions_angstrom": [[2.032, 6.754, 10.232], [8.428, 9.501, 7.196], [1.129, 2.399, 9.49], [0.897, 6.049, 12.496], [6.46, 1.243, 5.72], [9.288, 3.006, 15.16], [7.334, 5.438, 5.437], [0.918, 10.482, 6.234], [5.293, 10.36, 7.965], [8.407, 6.592, 5.895], [3.147, 2.494, 5.803], [8.878, 4.972, 12.342], [6.016, 9.038, 10.37], [2.041, 4.934, 5.773], [6.105, 4.55, 7.687], [6.341, 0.931, 7.312], [5.207, 10.215, 9.56], [0.314, 2.493, 8.047], [7.405, 8.448, 7.892], [1.81, 9.705, 9.881], [0.814, 1.424, 6.957], [8.409, 8.034, 5.065], [5.873, 8.886, 7.503], [4.679, 5.167, 9.947], [0.693, 5.272, 6.641], [4.935, 9.94, 12.87], [5.8, 1.806, 11.757], [3.574, 0.929, 5.848], [9.287, 2.164, 8.44], [5.252, 2.673, 9.335], [3.861, 0.274, 7.324], [3.689, 10.154, 11.857], [2.281, 0.068, 5.336], [0.492, 9.354, 8.993], [2.104, 6.969, 11.838], [10.407, 4.974, 11.73], [6.302, 5.884, 11.881], [0.693, 6.515, 9.367], [8.98, 1.18, 9.676], [7.305, 4.614, 12.066], [2.152, 9.957, 11.448], [7.872, 6.982, 7.387], [10.147, 10.115, 5.286], [5.003, 0.852, 5.05], [6.205, 9.576, 11.895], [10.375, 7.9, 9.331], [0.218, 3.897, 7.306], [6.43, 2.314, 10.376], [1.439, 0.906, 11.785], [9.927, 5.966, 5.87], [1.153, 6.205, 7.869], [5.081, 7.717, 10.419], [7.592, 0.254, 5.06], [1.768, 8.533, 12.206], [3.555, 4.084, 7.814], [7.393, 1.133, 9.854], [3.624, 6.429, 12.146], [7.254, 3.679, 10.734], [0.659, 2.149, 11.065], [6.264, 4.364, 6.055], [4.904, 6.275, 11.11], [9.777, 10.319, 9.415], [10.316, 5.381, 10.147], [4.898, 4.13, 8.727], [9.579, 1.786, 11.051], [6.743, 2.852, 5.605], [3.355, 4.049, 6.188], [0.689, 3.548, 11.902], [0.94, 9.397, 7.438], [4.732, 4.597, 5.5], [8.635, 9.6, 5.587], [7.366, 8.621, 9.531], [4.582, 9.566, 23.135], [7.49, 0.189, 18.977], [7.243, 4.881, 16.296], [3.138, 4.276, 21.182], [5.815, 0.747, 18.062], [7.351, 0.82, 24.894], [2.053, 9.564, 22.928], [0.811, 2.567, 24.517], [7.35, 7.822, 24.906], [5.947, 4.337, 21.048], [7.35, 4.315, 24.901], [4.907, 4.32, 24.943], [9.995, 7.644, 19.725], [4.907, 7.814, 24.946], [4.586, 2.569, 23.13], [6.067, 8.241, 20.534], [6.945, 1.967, 16.725], [8.443, 4.392, 21.294], [3.296, 0.822, 21.284], [5.982, 0.454, 21.094], [6.056, 2.567, 24.523], [9.829, 9.566, 23.137], [9.649, 1.015, 19.423], [2.378, 4.738, 16.7], [2.116, 2.294, 20.594], [4.909, 0.819, 24.946], [7.302, 6.075, 22.945], [6.054, 9.566, 24.526], [1.311, 7.351, 18.77], [8.7, 5.963, 19.447], [4.979, 8.434, 15.855], [0.806, 6.067, 24.519], [6.927, 2.414, 20.849], [2.577, 6.672, 17.365], [0.576, 5.075, 20.311], [3.468, 7.817, 23.414], [6.05, 6.068, 24.526], [4.781, 4.135, 17.422], [6.621, 7.447, 16.76], [8.715, 7.818, 23.428], [9.538, 9.551, 19.865], [7.3, 9.568, 22.941], [7.116, 6.105, 20.801], [4.585, 6.069, 23.126], [10.163, 4.321, 24.948], [0.692, 9.55, 16.28], [2.104, 7.82, 24.892], [4.209, 10.108, 18.888], [9.831, 6.07, 23.133], [4.507, 4.224, 19.562], [4.446, 9.617, 20.767], [8.535, 0.97, 21.296], [3.471, 4.318, 23.411], [6.574, 3.753, 13.295], [3.179, 8.546, 16.77], [2.057, 2.569, 22.928], [3.472, 7.873, 21.281], [2.104, 4.314, 24.886], [2.189, 6.397, 20.763], [3.473, 0.817, 23.412], [8.719, 4.319, 23.426], [10.164, 0.818, 24.946], [9.833, 2.571, 23.134], [0.809, 9.564, 24.518], [3.777, 3.263, 12.427], [8.721, 0.818, 23.423], [2.104, 0.815, 24.882], [1.231, 0.765, 19.334], [7.575, 9.608, 20.783], [2.055, 6.073, 22.933], [10.162, 7.815, 24.95], [7.306, 2.573, 22.939], [0.681, 7.548, 21.235], [9.153, 8.047, 14.828], [2.921, 3.004, 18.913], [2.284, 0.033, 17.584], [5.753, 10.026, 16.52], [5.061, 2.621, 13.286], [4.753, 8.752, 13.936], [4.251, 3.178, 14.995], [4.963, 0.82, 13.809], [8.436, 7.71, 21.277], [3.989, 1.438, 17.06], [10.182, 8.089, 16.167], [10.033, 4.211, 17.957], [4.46, 6.376, 16.242], [1.742, 2.403, 16.258], [3.426, 5.96, 19.072], [9.637, 4.24, 19.706], [0.364, 4.26, 16.001], [9.695, 1.181, 17.388], [6.126, 5.693, 18.949], [0.784, 6.571, 16.086], [6.073, 5.788, 17.102], [5.551, 2.422, 19.352], [8.426, 0.318, 14.967], [3.412, 3.092, 16.605], [8.557, 1.618, 16.036], [9.262, 7.924, 17.658], [8.346, 2.768, 19.371], [0.085, 2.668, 20.399]]}, "structure_after_r2SCAN": {"cell_angstrom": [10.5, 10.5, 30.0], "elements": "O O O O Si O O Si Si Si O O Si O O O O Si Si O O O O O Si Si O Si O O O O O Si Si Si O Si Si Si Si O O O O O O Si O O O O O O O O O O Si Si Si O O Si O O Si O O O Si O O O O O Hf O O Hf O O O O Hf O O O O O O O Hf O Hf O Hf O O Hf O O Hf Hf Hf Hf O Hf Hf O O Hf O O Hf O O O O O O Hf Hf O Hf O O O O O Hf Hf Hf O O Hf O Hf O O Hf O O O O O O Gd O Mo O O O O O Mo O O O O Mo Gd O O O Mo O O Mo Mo O O O", "tags": "10110100000110001001000101100101011111111000110110010101111011101001000121111222212212211111221112221112111221121212212121112112121222221221122211111111111111111111111111111", "positions_angstrom": [[2.128, 6.718, 10.23], [8.428, 9.501, 7.196], [1.151, 2.392, 9.474], [1.008, 6.01, 12.503], [6.46, 1.243, 5.72], [9.978, 2.843, 15.187], [7.334, 5.438, 5.437], [0.918, 10.482, 6.234], [5.293, 10.36, 7.965], [8.407, 6.592, 5.895], [3.147, 2.494, 5.803], [8.975, 4.968, 12.32], [6.065, 9.06, 10.379], [2.041, 4.934, 5.773], [6.105, 4.55, 7.687], [6.341, 0.931, 7.312], [5.225, 10.216, 9.562], [0.314, 2.493, 8.047], [7.405, 8.448, 7.892], [1.897, 9.704, 9.886], [0.814, 1.424, 6.957], [8.409, 8.034, 5.065], [5.873, 8.886, 7.503], [4.709, 5.176, 9.945], [0.693, 5.272, 6.641], [5.08, 9.948, 12.922], [5.822, 1.857, 11.777], [3.574, 0.929, 5.848], [9.287, 2.164, 8.44], [5.28, 2.682, 9.341], [3.861, 0.274, 7.324], [3.774, 10.106, 11.961], [2.281, 0.068, 5.336], [0.559, 9.361, 9.015], [2.2, 6.944, 11.839], [10.505, 4.952, 11.734], [6.4, 5.876, 11.836], [0.769, 6.511, 9.385], [9.008, 1.17, 9.683], [7.408, 4.608, 12.033], [2.254, 9.938, 11.464], [7.872, 6.982, 7.387], [10.147, 10.115, 5.286], [5.003, 0.852, 5.05], [6.309, 9.62, 11.88], [10.466, 7.905, 9.389], [0.218, 3.897, 7.306], [6.458, 2.317, 10.392], [1.537, 0.894, 11.767], [9.927, 5.966, 5.87], [1.153, 6.205, 7.869], [5.143, 7.731, 10.446], [7.592, 0.254, 5.06], [1.845, 8.504, 12.19], [3.555, 4.084, 7.814], [7.421, 1.124, 9.872], [3.719, 6.418, 12.163], [7.329, 3.668, 10.706], [0.722, 2.12, 11.059], [6.264, 4.364, 6.055], [4.985, 6.273, 11.11], [9.837, 10.328, 9.401], [10.409, 5.364, 10.155], [4.898, 4.13, 8.727], [9.639, 1.757, 11.055], [6.743, 2.852, 5.605], [3.355, 4.049, 6.188], [0.769, 3.518, 11.893], [0.94, 9.397, 7.438], [4.732, 4.597, 5.5], [8.635, 9.6, 5.587], [7.4, 8.636, 9.523], [5.322, 9.503, 23.134], [8.153, 0.147, 19.042], [7.901, 4.645, 16.307], [3.89, 4.154, 21.183], [6.494, 0.638, 18.065], [8.091, 0.757, 24.894], [2.793, 9.501, 22.928], [1.55, 2.503, 24.516], [8.09, 7.759, 24.906], [6.729, 4.291, 21.019], [8.09, 4.252, 24.9], [5.647, 4.257, 24.943], [10.717, 7.6, 19.702], [5.647, 7.751, 24.945], [5.326, 2.505, 23.129], [6.802, 8.171, 20.576], [7.634, 1.819, 16.757], [9.234, 4.381, 21.308], [4.034, 0.769, 21.302], [6.711, 0.385, 21.156], [6.795, 2.504, 24.523], [10.569, 9.503, 23.137], [10.39, 0.963, 19.478], [2.986, 4.656, 16.849], [2.848, 2.238, 20.664], [5.648, 0.756, 24.945], [8.041, 6.012, 22.945], [6.794, 9.503, 24.526], [2.036, 7.396, 18.755], [9.422, 5.936, 19.458], [5.625, 8.305, 15.826], [1.545, 6.004, 24.519], [7.632, 2.295, 20.862], [3.277, 6.594, 17.42], [1.347, 5.039, 20.19], [4.207, 7.753, 23.414], [6.79, 6.004, 24.526], [5.472, 4.077, 17.472], [7.337, 7.244, 16.465], [9.454, 7.755, 23.428], [10.243, 9.496, 19.876], [8.04, 9.505, 22.941], [7.855, 6.083, 20.801], [5.324, 6.006, 23.126], [10.903, 4.257, 24.947], [1.428, 9.512, 16.185], [2.844, 7.757, 24.892], [4.932, 10.026, 18.958], [10.57, 6.007, 23.133], [5.28, 4.184, 19.588], [5.181, 9.545, 20.822], [9.267, 0.897, 21.315], [4.21, 4.255, 23.411], [6.744, 3.772, 13.293], [3.909, 8.444, 16.846], [2.797, 2.506, 22.928], [4.191, 7.812, 21.297], [2.844, 4.25, 24.885], [2.899, 6.348, 20.798], [4.212, 0.754, 23.411], [9.458, 4.256, 23.426], [10.904, 0.755, 24.946], [10.573, 2.507, 23.133], [1.549, 9.501, 24.518], [3.88, 3.359, 12.682], [9.461, 0.755, 23.423], [2.844, 0.752, 24.882], [1.954, 0.724, 19.417], [8.307, 9.542, 20.805], [2.794, 6.01, 22.932], [10.901, 7.752, 24.95], [8.046, 2.509, 22.939], [1.389, 7.476, 21.221], [9.893, 7.955, 14.788], [3.645, 2.938, 18.909], [2.975, -0.122, 17.642], [6.442, 9.822, 16.608], [5.223, 2.653, 13.41], [5.058, 8.749, 13.991], [4.74, 3.112, 15.169], [5.122, 0.81, 13.859], [9.177, 7.659, 21.286], [4.671, 1.315, 17.107], [10.91, 8.049, 16.136], [10.637, 4.161, 17.938], [5.098, 6.282, 16.285], [2.346, 2.302, 16.422], [4.116, 5.876, 19.124], [10.351, 4.186, 19.722], [0.994, 4.234, 15.985], [10.389, 1.044, 17.454], [6.851, 5.7, 18.927], [1.521, 6.536, 16.075], [6.769, 5.648, 17.065], [6.244, 2.341, 19.391], [9.129, 0.151, 15.034], [3.963, 2.984, 16.892], [9.257, 1.468, 16.086], [9.99, 7.909, 17.642], [9.076, 2.687, 19.432], [0.834, 2.638, 20.432]]}, "run_times": ["melt and quench of 2 cells with the learned potential PET-MAD, 64 runs (173 atoms): 2,677 to 6,083 s each on 4 vCPUs (AMD EPYC, Intel Xeon).", "r²SCAN relaxation in VASP, 128 runs (173 atoms): 1,698 to 10,120 s each on 16 vCPUs (AMD EPYC, Intel Xeon).", "HSE06 single point in VASP, 4 runs (173 atoms): 1,449 to 2,208 s each on 16 vCPUs (AMD EPYC, Intel Xeon)."]}